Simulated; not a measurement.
{"formula": "Co2SnAs", "space_group": "P2_1/c", "property": "Mössbauer parameters", "of": {"nucleus": "119Sn"}, "method": {"name": "r²SCAN", "program": "dft", "known_error": "In our tests its isomer shifts missed 27 measured ones by 0.12 mm/s on average, and its splittings were typically a quarter off, and too large for tin(II)."}, "notes": ["The parameters are for atoms at rest. Velocities are for the γ ray of 23.87 keV. The splitting has the sign of eQVzz, for the excited level's tabulated quadrupole moment Q of −132 mb (Stone, IAEA, INDC(NDS)-0833, 2021).", "The hyperfine field rests on the calculated magnetic order, leaves out its orbital and dipolar parts, and isn't given as a value. At Sb in Pd₂MnSb it was 15% too large (Phys. Rev. C 13, OSTI 7362589).", "The isomer shift is against CaSnO₃ or SnO₂, from the density at the nucleus by a straight line that is fitted to the measured shifts of 27 sites. How well it ranks similar crystals hasn't been tested.", "Spin–orbit coupling is left out, which can move the gradients at and beside Sn. In our tests it moved some heavy elements' by next to nothing, and Bi's in Bi₂Se₃ by over half.", "The gradients are those of the magnetic state, whose order, uneven filling of the orbitals or slight distortion can give a site a gradient or an asymmetry that the structure's symmetry forbids.", "The remaining notes are on the crystal's structure and ground state.", "r²SCAN puts the magnetic metals Cr, Fe and Co too low in energy beside many of their compounds, so one that has been made can seem unstable, most of all where that element is among its competing phases. r²SCAN puts grey tin, the reference for Sn, about 0.1 eV per atom too far below white tin, the metal (against the real difference in Mehl et al., arXiv:2010.07168). So a metal's formation energy can be about 0.1 eV too high for each Sn atom, as our fit to measured intermetallics also finds, with a wide scatter. That changes its energy above the hull only where elemental Sn is a competing phase."], "caution": "The crystal's structure or ground state is in some doubt; see the notes after the results.", "values": {"sites": {"Sn": {"isomer_shift_mm_per_s": 1.77, "quadrupole_splitting_mm_per_s": 0.95, "Vzz_1e21_V_per_m2": -10.5, "asymmetry": 0.79, "Vzz_axis": "towards a neighbouring Co", "contact_hyperfine_field_T": null}}}, "structure": {"cell": {"a": 7.089, "b": 6.19, "c": 5.328, "beta": 90.19}, "sites": [["Co", "4e", 0.0919, 0.2052, 0.4972], ["Co", "4e", 0.3295, 0.7191, 0.0036], ["Sn", "4e", 0.3829, 0.1002, 0.2193], ["As", "4e", 0.1224, 0.5622, 0.2989]], "relaxed_in": "r²SCAN", "starting_structure": "a calculated one from the Alexandria database"}, "ground_state": {"method": "r²SCAN", "program": "dft", "energy_above_hull_meV_per_atom": 27, "magnetic_order": "antiferromagnetic"}, "notes_on_the_results": {"notes": ["At Sn the calculation gives a contact hyperfine field of size 2.9 T.", "By Löwdin's projections, Sn's valence shell holds 1.46 s and 2.74 p electrons, of which the p orbital along the axis of Vzz holds 0.99 electrons, and the two across it 0.88 each on average. These counts move charge from anions to cations, so they compare only between sites with like neighbours, and to about 0.03 electron. In our tests an imbalance of under 0.2 electron followed the gradient poorly. In a few test crystals an s electron was worth about +3.6 mm/s of shift, and a p electron −0.4.", "The remaining notes are on the crystal's structure and ground state.", "DFT often gives a metal weak moments that the real one lacks, so this one's may not be real.", "The ground state's bands, in r²SCAN, touch or overlap only slightly, and that functional can close a real gap."]}, "run_times": {"this_property": ["r²SCAN single point with electric field gradients, 2 runs (16 atoms, spin-polarised): 14 min (420 k-points) and 20 min (840 k-points) on 16 vCPUs (Intel Xeon).", "r²SCAN single point (16 atoms, 420 k-points, spin-polarised): 10 min on 16 vCPUs (Intel Xeon).", "Together these used 12 vCPU-hours."]}}